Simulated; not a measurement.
{"material": "amorphous Sn₄₂Mg₃₀Zr₂₀Zn₈ oxide", "nominal_atomic_percent": {"Mg": 11.45, "O": 61.83, "Sn": 16.03, "Zn": 3.05, "Zr": 7.63}, "how_its_cells_were_made": "The learned potential PET-MAD-S 1.6 cooled 6 melts of about 100 atoms (starting temperature 3300 to 3700 K) at 72 to 240 K/ps, with its pressure corrected to DFT's, to 45% of their starting temperature, and then to 300 K in a few ps. VASP, in r²SCAN+rVV10 without spin, then relaxed each glass's atoms and volume at 0 K. Springs kept the hot anions from pairing. So fast a quench leaves more disorder than a real glass has, and the composition may really crystallise or unmix.", "cell": "Number 4 of 6. One cell's values scatter about the glass's.", "atoms_in_the_cell": {"Mg": 12, "O": 63, "Sn": 16, "Zn": 3, "Zr": 8}, "structure": {"method": "A learned potential's quench, last relaxed in r²SCAN+rVV10 by our DFT code.", "cubic_cell_side_angstrom": 10.789, "positions_angstrom": {"Mg": [[9.78, 1.95, 2.63], [6.67, 5.53, 6.92], [3.63, 0.35, 0.96], [2.92, 9.01, 6.64], [6.9, 1.38, 0.01], [3.45, 6.38, 9.33], [3.99, 3.61, 0.84], [9.55, 5.2, 3.16], [4.41, 4.1, 4.15], [5.51, 10.64, 8.76], [1.05, 4.07, 8.57], [9.63, 3.67, 0.39]], "O": [[4.81, 9.29, 7.51], [8.83, 3.58, 2.2], [9.89, 5.8, 0.65], [9.86, 9.65, 4.1], [6.2, 2.15, 1.67], [8.1, 3.0, 10.08], [4.08, 0.23, 3.2], [0.76, 3.91, 10.51], [1.42, 4.31, 6.37], [8.2, 9.63, 6.54], [3.07, 5.35, 0.36], [10.76, 5.77, 8.25], [10.18, 4.09, 4.68], [7.65, 8.39, 4.02], [2.48, 7.15, 7.51], [10.01, 6.9, 4.0], [7.66, 8.01, 1.06], [1.44, 7.42, 10.22], [3.04, 2.7, 4.11], [6.34, 9.95, 2.33], [0.63, 1.93, 3.65], [7.31, 0.72, 8.84], [4.92, 6.07, 7.83], [8.22, 10.61, 0.52], [4.31, 3.55, 6.48], [2.0, 2.04, 8.77], [4.9, 7.36, 10.38], [2.41, 0.22, 5.98], [5.08, 7.5, 2.47], [3.59, 9.16, 1.16], [4.88, 4.56, 2.28], [5.3, 5.56, 5.23], [4.95, 8.57, 4.76], [4.92, 1.36, 7.67], [5.03, 3.27, 9.99], [1.76, 10.03, 2.9], [1.81, 10.72, 10.69], [10.62, 8.01, 6.35], [8.05, 1.85, 6.31], [10.28, 1.77, 0.78], [7.48, 5.58, 3.43], [1.74, 7.45, 2.16], [10.6, 0.85, 6.03], [6.85, 7.46, 6.25], [0.71, 4.71, 2.48], [7.06, 5.28, 0.56], [2.89, 4.65, 8.47], [2.81, 5.32, 4.5], [9.6, 8.24, 9.4], [2.88, 2.11, 1.08], [6.23, 0.37, 5.25], [10.4, 8.94, 1.64], [8.56, 5.75, 6.22], [9.96, 0.58, 8.69], [6.82, 9.02, 9.43], [10.17, 3.22, 7.81], [6.02, 2.78, 4.26], [6.88, 3.62, 7.63], [7.47, 6.13, 8.89], [1.42, 9.52, 8.04], [8.27, 0.74, 3.33], [5.24, 0.05, 10.66], [2.35, 8.36, 4.78]], "Sn": [[0.57, 7.67, 8.23], [2.26, 0.88, 4.07], [8.5, 2.26, 8.26], [6.03, 2.33, 6.24], [6.17, 6.94, 4.1], [10.21, 4.77, 6.53], [1.47, 9.0, 0.8], [3.91, 2.94, 8.39], [1.38, 3.89, 4.22], [8.84, 7.66, 5.58], [8.42, 6.75, 10.5], [8.62, 10.03, 9.44], [1.25, 1.9, 0.03], [6.08, 0.93, 3.25], [1.18, 5.73, 0.85], [6.18, 9.35, 6.1]], "Zn": [[6.64, 4.38, 9.58], [5.93, 7.49, 8.6], [4.64, 6.18, 1.17]], "Zr": [[6.9, 4.11, 2.18], [0.58, 8.32, 3.79], [8.93, 0.3, 5.29], [5.76, 8.96, 0.57], [8.54, 9.5, 2.3], [3.36, 5.53, 6.48], [1.01, 0.57, 7.54], [3.63, 8.85, 3.24]]}}, "density": {"method": "The volume that VASP's r²SCAN+rVV10 gave after the learned potential's quench.", "known_error": "It was 4% from the measured density (root mean square) in 45 oxide glasses and dense films.", "g_per_cm3": 5.45}, "thermal_conductivity": {"method": "Calculated by the harmonic theory of Allen and Feldman, in r²SCAN+rVV10 without spin, by our plane-wave PAW DFT code. That relaxed the cell's atoms again at its volume, to 0.003 eV/Å, and found its force constants by perturbation theory, at 500 eV and Γ. They were interpolated to 4×4×4 wavevectors, with the long-ranged forces of the Born charges. A mode's diffusivity sums its couplings to the others by the heat flux, and we gave that sum's delta function a Gaussian's standard deviation of 1.1 meV, which is four spacings of the lower half of the modes. The modes have Bose–Einstein statistics, and the structure is frozen at every temperature. Anharmonicity, the long free paths of sound waves, any electrons' heat and a film's interfaces are left out.", "known_error": "It usually reads low, and it failed its check on films. For about 55 bulk oxide glasses at room temperature, it gave a median 0.8 of the measured value, and 0.65 to 1.1 for eight in ten. About a quarter of those were measured as diffusivities, which we multiplied by our own heat capacities. For 19 oxide and nitride films the median was 0.8 too, but that range was 0.5 to 1.6, and it predicted the changes between one laboratory's films no better than assuming none. In–Zn and In–Ga–Zn oxides read 0.45 to 0.75, and no oxide of Hf or Zr could be checked. Other temperatures are nearly unchecked, and the cold values can be much lower still, as Si₃N₄'s was at 100 K.", "at_300_k_w_per_m_k": 0.894, "along_x_y_and_z_at_300_k_w_per_m_k": [0.924, 0.908, 0.851], "by_temperature_w_per_m_k": {"100 K": 0.44, "150 K": 0.62, "200 K": 0.746, "250 K": 0.833, "300 K": 0.894, "400 K": 0.968, "500 K": 1.01, "600 K": 1.03}}, "dielectric_response": {"method": "Perturbation theory in r²SCAN+rVV10 by our DFT code, on a shifted 2×2×2 mesh, with the ions' part from the harmonic modes at Γ. One soft mode can dominate that part in a cell.", "known_error": "These weren't themselves checked against measurements. In 356 oxide cells both constants were a median 2% above those of a method in VASP, whose static constant erred by about 25% against measured oxides. That one was 1.6 to 1.8 times too high for five of nine films with much La or Zr, and only 0.4 to 0.6 of the four highest measured constants, those of Nb₂O₅, SrTa₂O₆, LaLuO₃ and a bismuth borate.", "electronic_dielectric_constant": 3.98, "static_dielectric_constant": 15.2, "mean_born_charges_e": {"Mg": 2.11, "O": -2.14, "Sn": 3.99, "Zn": 2.2, "Zr": 4.85}}, "notes_on_the_results": {"remarks": ["1 of the 6 melts showed Bragg peaks at first, and ended amorphous only when cooled again, faster."]}, "run_times": ["r²SCAN+rVV10 relaxation, perturbation theory with a field and Allen–Feldman sums in our DFT code (102 atoms): 595 s on 16 vCPUs (AMD EPYC)."]}